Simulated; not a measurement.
{"material": "amorphous Ta₀.₇Ca₀.₃O₂.₀₅ on 4H-SiC", "family": "amorphous insulators on GaN and silicon carbide", "design": {"channel": "4H-SiC", "host": "Ta", "guest": "Ca", "share": 0.3, "nitrogen": 0}, "what": "one cell of amorphous Ta₀.₇Ca₀.₃O₂.₀₅", "formula": "Ca10Ta24O70", "method": "Quenched from the melt with the learned potential PET-MAD, which also gave the vibrations, and relaxed with its cell in r²SCAN (our DFT code). The gap with vibrations is from one snapshot, so its difference from the gap at rest is noisy. A gap is at Γ. It passes over one filled level for every 20 anions, and up to as many empty ones that are spread over fewer than ten atoms. The optical permittivity is from r²SCAN in VASP.", "check_against_measurements": {"summary": "Barriers for holes were compared with 18 photoemission values from three groups, mostly of simple oxides on GaN. A change of insulator within one group's values was 0.63 eV off, against 1.03 eV for predicting no change, but among the metal oxides alone it was hardly better than predicting no change. Barriers for electrons failed the same check (1.6 eV off, no better than no change), and oxynitrides, the interface's own dipole and the other properties are unchecked.", "properties": {"barrier for holes": {"bar": "missed, with an error in a change of 0.63 eV, where 0.5 was allowed and predicting no change gives 1.03", "least_change_taken_as_resolved": "0.65 eV"}}, "failed": {"barrier for electrons": "an error in a change of 1.63 eV, against a bar of 0.50 and 1.60 for predicting no change"}}, "known_limit": "Against 12 measured cases on GaN and SiC, ten of this method's conduction edges were within about 0.8 eV, as often high as low. MgO's was about 3 eV too low, and that of an oxide of Al and Ti 1.5 eV too high. So a change in the barrier for electrons between insulators was no better than predicting none.", "caveats": ["By our own rule, a cell is partly crystallised if its cations' strongest Bragg peak is over half a perfect crystal's. Glassy ones have 0.15 to 0.4 of it, and some lie between.", "The hybrid's gaps of these glasses can miss those of real films by about 2 eV either way. Silica's is 9.9 eV against a measured 8.9 (Afanas'ev and Stesmans, 2000), and MgO's barriers on GaN are 2.3 eV for holes and 0.1 for electrons, against a measured 1.2 and 2.8 (Supardan and colleagues, 2019)."], "quench_ps": 13.8, "partly_crystallised": false, "density_g_cm3": 6.1, "optical_permittivity_zz": 3.626, "gap_ev": {"r2scan": 4.099, "hse06": 5.163, "dielectric_dependent_pbe0": 6.174, "dielectric_dependent_pbe0_with_vibrations": 6.075}, "cations": {"Ca": {"anions_around": 6.3, "median_bond_angstrom": 2.409}, "Ta": {"anions_around": 5.5, "median_bond_angstrom": 1.951}}, "largest_force_left_ev_angstrom": 0.053, "structure_from_learned_potential": {"lattice_angstrom": [[11.831, 0.0, 0.0], [0.0, 11.831, 0.0], [0.0, 0.0, 11.831]], "sites_fractional": [["O", 0.4495, 0.6011, 0.169], ["O", 0.4788, 0.4347, 0.9789], ["O", 0.9949, 0.737, 0.225], ["O", 0.3669, 0.9685, 0.5623], ["O", 0.7806, 0.9229, 0.8896], ["O", 0.5018, 0.378, 0.1948], ["O", 0.9187, 0.2593, 0.5091], ["O", 0.0862, 0.3122, 0.7692], ["Ta", 0.2719, 0.7439, 0.9449], ["O", 0.1948, 0.3546, 0.9814], ["Ta", 0.7248, 0.5843, 0.4496], ["O", 0.712, 0.9449, 0.2624], ["O", 0.3716, 0.3517, 0.377], ["Ta", 0.9783, 0.5702, 0.2811], ["Ta", 0.3935, 0.4768, 0.2723], ["O", 0.6998, 0.2223, 0.4352], ["Ca", 0.652, 0.2232, 0.6224], ["O", 0.0994, 0.7251, 0.8971], ["O", 0.6058, 0.7478, 0.0387], ["O", 0.6563, 0.0787, 0.7523], ["Ca", 0.7224, 0.7366, 0.8673], ["Ta", 0.1183, 0.729, 0.7328], ["Ta", 0.5268, 0.6039, 0.0287], ["O", 0.7036, 0.8081, 0.69], ["O", 0.7168, 0.408, 0.2893], ["O", 0.0991, 0.5756, 0.3924], ["Ta", 0.1604, 0.5227, 0.5341], ["O", 0.7967, 0.662, 0.5595], ["O", 0.2563, 0.6682, 0.5508], ["O", 0.2707, 0.7141, 0.7805], ["Ca", 0.3521, 0.2997, 0.0813], ["O", 0.8464, 0.8607, 0.4669], ["O", 0.9539, 0.764, 0.7215], ["O", 0.5996, 0.3442, 0.784], ["Ta", 0.826, 0.1899, 0.0922], ["O", 0.193, 0.698, 0.0795], ["Ca", 0.7778, 0.8771, 0.0917], ["O", 0.8563, 0.2131, 0.7285], ["O", 0.6232, 0.9839, 0.0517], ["Ca", 0.7864, 0.353, 0.8583], ["O", 0.9728, 0.049, 0.8662], ["O", 0.4613, 0.2021, 0.6018], ["O", 0.3706, 0.5979, 0.3743], ["Ta", 0.8065, 0.0495, 0.804], ["Ta", 0.0264, 0.0469, 0.008], ["Ca", 0.0845, 0.3584, 0.142], ["Ca", 0.6192, 0.1146, 0.2958], ["O", 0.423, 0.0327, 0.9935], ["O", 0.9548, 0.4119, 0.3005], ["O", 0.1767, 0.0984, 0.9791], ["Ta", 0.3113, 0.208, 0.3517], ["O", 0.614, 0.9613, 0.4828], ["Ta", 0.8424, 0.824, 0.6261], ["Ta", 0.308, 0.0536, 0.8858], ["O", 0.3776, 0.815, 0.065], ["O", 0.2598, 0.9012, 0.896], ["O", 0.8351, 0.2116, 0.2529], ["O", 0.8771, 0.7254, 0.0084], ["O", 0.7838, 0.4394, 0.4859], ["O", 0.6576, 0.5296, 0.09], ["O", 0.6484, 0.217, 0.1211], ["O", 0.6026, 0.5752, 0.8715], ["Ta", 0.6624, 0.3831, 0.1503], ["Ca", 0.3068, 0.7337, 0.231], ["O", 0.7708, 0.1662, 0.9328], ["O", 0.6484, 0.7236, 0.3787], ["O", 0.5657, 0.5451, 0.4822], ["O", 0.3083, 0.4698, 0.5506], ["O", 0.9862, 0.2103, 0.0574], ["Ca", 0.5437, 0.9161, 0.6676], ["Ta", 0.4978, 0.4592, 0.8186], ["O", 0.8604, 0.9778, 0.6672], ["O", 0.2668, 0.4554, 0.1929], ["O", 0.4422, 0.7582, 0.5547], ["O", 0.2628, 0.8407, 0.3816], ["O", 0.3364, 0.4113, 0.788], ["O", 0.8004, 0.3554, 0.0559], ["Ta", 0.8247, 0.3084, 0.3919], ["O", 0.43, 0.1269, 0.3008], ["O", 0.4713, 0.5565, 0.6886], ["Ta", 0.9639, 0.3169, 0.6611], ["O", 0.0931, 0.5873, 0.6675], ["Ta", 0.4238, 0.5951, 0.5427], ["O", 0.0821, 0.3911, 0.5573], ["O", 0.1577, 0.8487, 0.6282], ["O", 0.3613, 0.2183, 0.9096], ["O", 0.3901, 0.6328, 0.9401], ["O", 0.8781, 0.0355, 0.0939], ["Ta", 0.7029, 0.8701, 0.3968], ["Ta", 0.0208, 0.7263, 0.0691], ["Ta", 0.2326, 0.3068, 0.8402], ["Ta", 0.5122, 0.8874, 0.0014], ["O", 0.0168, 0.5521, 0.1257], ["Ca", 0.5766, 0.1437, 0.9292], ["O", 0.8859, 0.4341, 0.7153], ["O", 0.531, 0.857, 0.8535], ["O", 0.4089, 0.0335, 0.7599], ["O", 0.2374, 0.1545, 0.7489], ["O", 0.8321, 0.6075, 0.3266], ["Ta", 0.2898, 0.828, 0.5294], ["O", 0.2205, 0.2293, 0.2274], ["Ta", 0.3403, 0.1152, 0.6242], ["O", 0.2498, 0.1543, 0.4923], ["O", 0.0468, 0.8929, 0.0529]]}, "structure_after_r2scan": {"lattice_angstrom": [[11.166, 0.053, -0.188], [0.053, 12.154, 0.118], [-0.188, 0.118, 11.766]], "sites_fractional": [["O", 0.4527, 0.5884, 0.1625], ["O", 0.5284, 0.4358, 0.9868], ["O", 0.9905, 0.7309, 0.2165], ["O", 0.3198, 0.9644, 0.5727], ["O", 0.8006, 0.9249, 0.8782], ["O", 0.4568, 0.3579, 0.1756], ["O", 0.9117, 0.2712, 0.5009], ["O", 0.0908, 0.3219, 0.7773], ["Ta", 0.2859, 0.733, 0.939], ["O", 0.2048, 0.3331, 0.0008], ["Ta", 0.7423, 0.6112, 0.4518], ["O", 0.7028, 0.9516, 0.2657], ["O", 0.3593, 0.3589, 0.3838], ["Ta", 0.9695, 0.5693, 0.2701], ["Ta", 0.3783, 0.4716, 0.2615], ["O", 0.6794, 0.2418, 0.4426], ["Ca", 0.64, 0.2333, 0.6253], ["O", 0.11, 0.6898, 0.8969], ["O", 0.6347, 0.7542, 0.053], ["O", 0.6619, 0.0781, 0.7417], ["Ca", 0.7516, 0.7461, 0.8372], ["Ta", 0.1082, 0.7066, 0.7297], ["Ta", 0.5591, 0.6122, 0.0363], ["O", 0.7276, 0.8357, 0.6425], ["O", 0.6725, 0.3882, 0.2729], ["O", 0.0845, 0.5678, 0.3953], ["Ta", 0.1599, 0.5152, 0.5358], ["O", 0.8511, 0.6795, 0.5434], ["O", 0.2407, 0.6664, 0.5503], ["O", 0.2713, 0.7351, 0.7681], ["Ca", 0.3379, 0.2099, 0.1105], ["O", 0.8706, 0.8913, 0.4551], ["O", 0.9434, 0.7549, 0.7452], ["O", 0.605, 0.3675, 0.7739], ["Ta", 0.8145, 0.1828, 0.0968], ["O", 0.2078, 0.7035, 0.0809], ["Ca", 0.8035, 0.868, 0.1103], ["O", 0.8651, 0.2122, 0.726], ["O", 0.6501, 0.9811, 0.0382], ["Ca", 0.7987, 0.3472, 0.8578], ["O", 0.9938, 0.0597, 0.8784], ["O", 0.4421, 0.1883, 0.6044], ["O", 0.3852, 0.5912, 0.3732], ["Ta", 0.8222, 0.0527, 0.8007], ["Ta", 0.0309, 0.0416, 0.027], ["Ca", 0.0695, 0.3622, 0.1383], ["Ca", 0.6098, 0.1245, 0.3107], ["O", 0.4297, 0.0144, 0.9979], ["O", 0.9347, 0.4164, 0.283], ["O", 0.1964, 0.0847, 0.0236], ["Ta", 0.2903, 0.221, 0.3716], ["O", 0.6062, 0.9893, 0.476], ["Ta", 0.8874, 0.8456, 0.6131], ["Ta", 0.2999, 0.0391, 0.8935], ["O", 0.4038, 0.7978, 0.0522], ["O", 0.25, 0.8937, 0.9032], ["O", 0.8175, 0.2093, 0.2578], ["O", 0.8775, 0.7225, 0.992], ["O", 0.7863, 0.4598, 0.4615], ["O", 0.6807, 0.5328, 0.1074], ["O", 0.6272, 0.2092, 0.1073], ["O", 0.6235, 0.5929, 0.8794], ["Ta", 0.6287, 0.3751, 0.123], ["Ca", 0.3311, 0.7346, 0.2316], ["O", 0.775, 0.1601, 0.9286], ["O", 0.6511, 0.7471, 0.393], ["O", 0.5867, 0.5737, 0.5102], ["O", 0.3211, 0.4776, 0.5571], ["O", 0.9818, 0.2057, 0.0631], ["Ca", 0.5445, 0.9256, 0.6582], ["Ta", 0.5063, 0.4803, 0.823], ["O", 0.9037, 0.987, 0.6717], ["O", 0.2279, 0.4766, 0.2109], ["O", 0.4278, 0.7695, 0.5484], ["O", 0.2473, 0.835, 0.3731], ["O", 0.3458, 0.4124, 0.8092], ["O", 0.7871, 0.3441, 0.0531], ["Ta", 0.8058, 0.3222, 0.3822], ["O", 0.4046, 0.1393, 0.3022], ["O", 0.4692, 0.5763, 0.6975], ["Ta", 0.967, 0.3168, 0.6536], ["O", 0.0897, 0.5651, 0.6744], ["Ta", 0.4266, 0.6082, 0.5412], ["O", 0.0999, 0.3769, 0.5552], ["O", 0.1, 0.8231, 0.605], ["O", 0.3708, 0.2017, 0.9164], ["O", 0.4007, 0.616, 0.9311], ["O", 0.8819, 0.0352, 0.1132], ["Ta", 0.7057, 0.8909, 0.4075], ["Ta", 0.0258, 0.7153, 0.0616], ["Ta", 0.242, 0.3032, 0.8568], ["Ta", 0.5392, 0.8817, 0.991], ["O", 0.0112, 0.5542, 0.113], ["Ca", 0.573, 0.135, 0.9193], ["O", 0.8776, 0.4284, 0.6986], ["O", 0.5555, 0.8491, 0.8427], ["O", 0.4027, 0.0245, 0.7661], ["O", 0.2201, 0.1474, 0.7674], ["O", 0.8158, 0.6166, 0.3054], ["Ta", 0.2605, 0.824, 0.5236], ["O", 0.1886, 0.2383, 0.2493], ["Ta", 0.3129, 0.1084, 0.635], ["O", 0.2173, 0.1593, 0.5046], ["O", 0.0383, 0.885, 0.0509]]}, "run_times": ["r²SCAN and HSE06 on the channel's crystal in our DFT code (8 atoms): 8 s on 16 vCPUs (Intel Xeon).", "melt, quench and vibrations of the glass with PET-MAD, 6 runs (104 atoms): 1,608 to 1,800 s each on 4 vCPUs (AMD EPYC).", "r²SCAN relaxation of the glass in our DFT code, 6 runs (104 atoms): 127 to 1,175 s each on 16 vCPUs (AMD EPYC, Intel Xeon).", "levels of the glass in our DFT code, once with HSE06 and twice with dielectric-dependent PBE0, 6 runs (104 atoms): 307 to 960 s each on 16 vCPUs (AMD EPYC, Intel Xeon).", "melt and quench of the insulator on the channel with PET-MAD, 10 runs (275 atoms): 1,009 to 2,356 s each on 16 vCPUs (AMD EPYC).", "r²SCAN relaxation of the stack in our DFT code, 10 runs (371 atoms): 223 to 1,055 s each on 16 vCPUs (AMD EPYC, Intel Xeon)."]}